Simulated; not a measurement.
{"property": "XPS core-level shifts at a defect", "host": "monoclinic HfO₂", "formula": "HfO2", "space_group": "P2_1/c", "defect": "Al on a site of Hf next to Ba on a site of Hf", "symbol": "Al_Hf–Ba_Hf(-3)", "charge": -3, "series": ["Core-level shifts of Al in monoclinic HfO₂", "Core-level shifts of Ba in monoclinic HfO₂", "Core-level shifts of the host's atoms around a guest on a site of Hf next to Ba on a site of Hf in monoclinic HfO₂"], "method": "Every value is calculated by DFT, and not measured, in the plane-wave PAW program VASP 6.6.1. The cell has 144 sites, on a lattice from r²SCAN in our DFT code, with one mean-value k-point, a cutoff of 410 eV and the PAW files Al_GW, Ba_sv, Hf_sv_GW and O. The start is the lowest state of this charge in an earlier search of many sites, shapes and spins, in r²SCAN and HSE06. Its relaxation is in the meta-GGA r²SCAN, as a closed shell. That state's bonds, charges and core levels are used to choose at most three atoms, within 5.5 Å of the defect. On that structure, r²SCAN, the screened hybrid HSE06 and the GGA PBEsol give each one's binding energy as the difference of two total energies (ΔSCF), without and with a whole core hole. Its electron leaves the cell, the valence electrons relax, and the atoms and the other core electrons are held. The hole has no spin, and there is no spin–orbit coupling. Such an energy holds a constant of the PAW file, so only its shift is given, from a reference in the same supercell. Our own code aligns each cell with the perfect one by its far atoms' core levels, and takes out the potential of a charged defect's images, as Kumagai and Oba's point charges (Phys. Rev. B 89, 195205) in the crystal's calculated static permittivity. Bader charges are from critic2, with the smooth valence density summed in the whole density's basins, so they can differ from all-electron ones. The warm-ups start from neutral atoms' density, which in a charged cell draws a harmless warning from VASP's mixer (BRMIX).", "definitions": "A positive shift is to a higher binding energy. It's that between two peaks of one sample, with one Fermi level, in the limit of few defects. A defect that moves the Fermi level also moves all the peaks together, which isn't counted. A charged defect's own potential is counted, with no screening by free carriers or by a nearby defect of the other sign. The initial-state part is from the Kohn–Sham core level in the ground state, and the screening part is the rest, which is negative where the electrons screen the hole better than at the reference. The final state is the one that an SCF with a closed shell reached, and there are no satellites, widths or intensities. Few atoms lie beside a dilute defect, so a shift doesn't show that its peak could be seen. A small v is a vacancy.", "lab_check": "This method missed its lab check, whose mark was a mean miss of 25%. On 36 shifts of a host's atom with one or two known bonds changed, r²SCAN's mean miss was 0.63 eV, or 56% of the measured shifts' mean size (59% in HSE06 and 52% in PBEsol). Of the 34 that were measured at 0.3 eV or more, it gave 33 the right sign and 1 almost no shift, but it gave the smaller shift of Si–H in silicon the wrong sign. All are lines of O, C, Si, Ge or As, so no metal's line was checked, and none was measured at a lone defect in a bulk crystal. They are of the same bond at a surface, at an interface or in a film, where its strain, screening and charge differ. Our shift was too large in 13 of the 14 where our defect was charged (mostly O–H), and too small in 15 of the 22 where it was neutral. On 6 shifts between two forms of a guest, mostly in heavily doped or implanted samples, r²SCAN's mean miss was 2.55 eV (89%), with every sign right. Most of that miss is from two shifts in SiO₂ between forms of opposite charge, which it made about 2.5 times too large.", "known_error": "In our tests in r²SCAN, a cell about twice as large moved 35 shifts at 16 charged defects by a mean 0.02 eV (1.5% of their mean size) and at most 0.08, and 12 shifts at 6 neutral ones by a mean 0.04 eV (6%) and at most 0.15, at a deep defect in silicon. A cutoff of 600 eV with harder PAW files for the light elements moved 20 shifts by a mean 0.01 eV (0.7%). Like atoms' core levels in the perfect cells differ by up to 0.04 eV, and mostly by under 0.01, so a shift of under 0.1 eV means little. Searching 61 defects again, with three times the random moves, found a lower state at 7 of their 183 stable charges (4%).", "notes": ["In our tests on a few gas molecules, the frozen core of this PAW file for Al put two Al 2p shifts a mean 0.15 eV (12%) off all-electron ΔSCF's in PySCF."], "lines": [{"line": "Al 2p", "atom": "Al1", "which": "the defect's own Al", "neighbours_in_r²SCAN": "5 O at 1.78 to 2.01 Å", "Bader_charge_in_r²SCAN_e": 2.51, "against": "the line of Al_Hf(-1) in the same crystal", "shift_eV": {"r²SCAN": -0.83, "HSE06": -0.85, "PBEsol": -0.79}, "agreement_between_methods": "The three methods agree on the sign. They span 0.06 eV, or 7% of their mean size.", "parts_in_r²SCAN_eV": {"initial_state": -0.86, "screening": 0.03}, "alignment_and_images_included_in_r²SCAN_eV": -0.35, "reference_sites_in_r²SCAN": [{"neighbours": "6 O at 1.85 to 2.12 Å", "Bader_charge_e": 2.52}]}, {"line": "Ba 3d", "atom": "Ba2", "which": "the defect's own Ba", "neighbours_in_r²SCAN": "8 O at 2.39 to 3.20 Å", "Bader_charge_in_r²SCAN_e": 1.56, "against": "the line of Ba_Hf(-2) in the same crystal", "shift_eV": {"r²SCAN": 0.14, "HSE06": 0.14, "PBEsol": 0.12}, "agreement_between_methods": "The three methods agree on the sign. They span 0.02 eV, or 15% of their mean size.", "parts_in_r²SCAN_eV": {"initial_state": 0.13, "screening": 0.01}, "alignment_and_images_included_in_r²SCAN_eV": -0.23, "reference_sites_in_r²SCAN": [{"neighbours": "7 O at 2.36 to 2.61 Å", "Bader_charge_e": 1.56}]}, {"line": "O 1s", "atom": "O3", "which": "the O whose bonds the defect changes most, or one of several such, which is on or near a site of its own, 1.8 Å from the nearest part of the defect", "neighbours_in_r²SCAN": "1 Al at 1.78 Å, 1 Hf at 2.01 Å and 1 Ba at 2.43 Å", "Bader_charge_in_r²SCAN_e": -1.44, "against": "the line of O on the same kind of site in the perfect crystal", "shift_eV": {"r²SCAN": -1.56, "HSE06": -1.59, "PBEsol": -1.49}, "shift_from_the_mean_line_of_all_its_sites_eV": {"r²SCAN": -1.8, "HSE06": -1.85, "PBEsol": -1.73}, "agreement_between_methods": "The three methods agree on the sign. They span 0.10 eV, or 6% of their mean size.", "parts_in_r²SCAN_eV": {"initial_state": -1.73, "screening": 0.17}, "alignment_and_images_included_in_r²SCAN_eV": -0.62, "reference_sites_in_r²SCAN": [{"share": 0.5, "neighbours": "4 Hf at 2.14 to 2.25 Å", "Bader_charge_e": -1.35, "shift_from_the_mean_eV": 0.24}, {"is_this_atom's": true, "share": 0.5, "neighbours": "3 Hf at 2.04 to 2.14 Å", "Bader_charge_e": -1.29, "shift_from_the_mean_eV": -0.24}]}], "structure_in_r²SCAN": {"shape": "One Al lies 0.33 Å from a 7-fold site of Hf, with 5 O at 1.78 to 2.01 Å. One Ba lies 0.46 Å from a 7-fold site of Hf, with 8 O at 2.39 to 3.20 Å. Those two atoms are 3.59 Å apart.", "largest_force_eV_per_Å": 0.04, "triplet_above_the_closed_shell_at_this_structure_and_k_point_eV": 4.25, "nearest_and_most_shifted_atoms": {"columns": "atom, x, y and z (Å from the defect's middle), Bader charge (e), and initial-state shift (eV; Al 2p, Ba 3d, Hf 4f and O 1s) from its own site in the perfect crystal, or for one of the defect's own atoms from its reference", "rows": ["Al1 -1.226 -1.294 0.212 +2.51 -0.86", "Ba2 1.227 1.294 -0.212 +1.56 +0.13", "O3 -0.791 0.083 -0.822 -1.44 -1.73", "O4 0.392 -2.145 0.363 -1.41 -0.64", "O5 -2.334 -2.538 1.228 -1.44 -0.42", "O6 -0.560 -0.386 1.840 -1.39 -0.57", "O7 -2.002 -2.368 -1.300 -1.44 -0.74", "O8 -2.951 0.066 1.036 -1.39 -0.90", "O9 0.418 3.468 0.354 -1.28 -1.20", "O10 2.446 -0.152 1.282 -1.33 -0.92", "O11 0.668 2.217 -2.508 -1.29 -1.16", "O12 2.826 -0.167 -1.642 -1.33 -0.80", "O13 2.791 2.705 1.424 -1.35 -0.96", "O14 3.225 2.733 -1.465 -1.35 -0.98", "O15 -2.907 0.256 -1.921 -1.28 -1.60", "Hf16 1.150 -1.485 2.249 +2.63 -0.59", "Hf17 -1.004 1.028 -2.586 +2.60 -0.97"]}, "references": {"Al_Hf(-1)": "One Al lies on a 7-fold site of Hf, with 6 O at 1.85 to 2.12 Å.", "Ba_Hf(-2)": "One Ba lies on a 7-fold site of Hf, with 7 O at 2.36 to 2.61 Å."}, "primitive_cell_Å": ["5.1136 0.0000 -0.0068", "0.0000 5.1816 0.0000", "-0.8647 0.0000 5.2237"], "supercell_matrix": [[-1, 2, -1], [1, 2, 1], [2, -1, -1]], "nearest_image_Å": 12.4}, "run_times": ["r²SCAN relaxation in VASP, with core levels and a triplet's single point, 3 runs (144 atoms): 535 to 2,510 s each on 16 vCPUs (AMD EPYC, Intel Xeon).", "r²SCAN relaxation of the perfect cell in VASP, with core levels and Bader charges (144 atoms): 341 s on 16 vCPUs (AMD EPYC).", "r²SCAN single point in VASP, and its Bader charges in critic2, 4 runs (144 atoms): 180 to 318 s each on 16 vCPUs (AMD EPYC, Intel Xeon).", "r²SCAN single points without a core hole and with each, in VASP, from a semilocal warm-up, 4 runs (144 atoms): 285 to 1,577 s each on 16 vCPUs (AMD EPYC, Intel Xeon).", "HSE06 single point without a core hole, in VASP, from a semilocal warm-up, 4 runs (144 atoms): 1,096 to 2,179 s each on 16 vCPUs (AMD EPYC, Intel Xeon).", "HSE06 single point with a core hole, in VASP, from a semilocal warm-up, 7 runs (144 atoms): 1,254 to 2,326 s each on 16 vCPUs (AMD EPYC, Intel Xeon).", "PBEsol single points without a core hole and with each, in VASP, from a semilocal warm-up, 4 runs (144 atoms): 282 to 646 s each on 16 vCPUs (AMD EPYC, Intel Xeon).", "PBEsol single point without a core hole, in VASP, from a semilocal warm-up (144 atoms): 222 s on 16 vCPUs (AMD EPYC)."]}